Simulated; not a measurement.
{"formula": "LiMg4Ru2H13", "space_group": "P6_3/mmc", "property": "refractive index and optical absorption", "method": {"name": "r²SCAN by independent particles, moved to HSE06's gap, without excitons, local fields, phonons or spin–orbit coupling", "program": "dft", "known_error": "In our tests on 54 crystals with direct gaps over 1.2 eV, it missed the refractive index measured below the gap by 3% on average, while Abbe numbers were about a quarter too high, and absorption near the edge was often only half the measured."}, "notes": ["If this gap lies between the filled and the empty d levels of Ru, excitations within that shell can absorb light far below it.", "The onsets share the error of HSE06's gap. In our tests on 13 compounds of Ru, Rh or Os without moments, to which it gave under 2.3 eV, HSE06's gap was always wider than the measured one, by 0.35 eV on average.", "The remaining notes are on the crystal's structure and ground state.", "The gap in r²SCAN is typically 20 to 30% too narrow, by our tests."], "structure": {"cell": {"a": 4.673, "c": 18.259}, "sites": [["Li", "2c", "1/3", "2/3", 0.25], ["Mg", "4e", 0, 0, 0.149], ["Mg", "4f", "1/3", "2/3", 0.5526], ["Ru", "4f", "1/3", "2/3", 0.1044], ["H", "2b", 0, 0, 0.25], ["H", "12k", 0.1653, 0.3306, 0.0515], ["H", "12k", 0.5007, 1.0014, 0.6596]], "relaxed_in": "r²SCAN", "starting_structure": "a calculated one from the Materials Cloud three-dimensional crystals database, as copied in the data set Massive Atomic Diversity"}, "values": {"refractive_index_at_long_wavelengths": 2.07, "electronic_permittivity": 4.27, "refractive_index_at_589_nm": 2.12, "refractive_index_at_589_nm_by_polarisation": {"across c": 2.14, "along c": 2.08}, "birefringence_at_long_wavelengths": 0.053, "birefringence_at_589_nm": 0.059, "abbe_number": 31, "onset_of_direct_absorption_at_1_per_μm_eV": 4.94, "onset_above_band_gap_eV": 0.41, "onset_of_direct_absorption_at_10_per_μm_eV": 5.57, "direct_absorption_at_589_nm_per_μm": 0, "efficiency_of_an_ideal_solar_cell_0.5_μm_thick_by_direct_absorption_percent": 0.0}, "ground_state": {"method": "r²SCAN", "program": "dft", "energy_above_hull_meV_per_atom": 0, "magnetic_order": "none"}, "notes_on_the_results": {"notes": ["Every transition is moved up by 1.02 eV, which makes the least direct gap 4.53 eV, as in HSE06. That is also its band gap.", "The transition across r²SCAN's least direct gap, at M, is forbidden or nearly so: its Kane energy 2|p|²/m is under 0.01 eV. The first transition at that point whose mean Kane energy is 1 eV or more lies 1.73 eV higher.", "Direct absorption that is under 1 per μm, but can still matter in a thick piece, begins at the least direct gap of 4.53 eV.", "The polarisations' onsets lie close together: their spread, from where one reaches 1 per μm to where all do, is 0.03 eV.", "Up to 12 eV, the mean ε₂, smoothed, has peaks of 7.9 at 7.4 eV and 8.8 at 9.4 eV."]}, "run_times": {"this_property": ["HSE06 single point with band energies (40 atoms, 16 k-points, bands at 4 k-points): 24 s on 16 vCPUs (AMD EPYC).", "r²SCAN single point with independent-particle optics, 2 runs (40 atoms, 72 k-points): 24 s (1 k-point for the optics, 78 empty bands) and 9.4 min (110 empty bands) on 4 vCPUs (AMD EPYC).", "Together these used 46 vCPU-minutes."]}}